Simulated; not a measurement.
{"formula": "V2GaC", "space_group": "R3m", "property": "relaxed structure and formation energy", "method": {"name": "r²SCAN", "program": "dft", "known_error": "On alloys and other crystals with few anions or none in our tests, it missed measured formation enthalpies by 0.05 eV per atom and volumes by 1.5% on average. Its competing phases and elements may have used one too. Put on one zero, their energies agreed within 0.13 meV per atom in nine of ten, but about one magnetic run in fifty ended in another state."}, "notes": ["A learned potential took the relaxation's first steps, and DFT finished it. No distortion of lower symmetry was looked for, except any that an order of spins or orbitals brings, so the crystal may be unstable against one.", "The hull is built from a list of measured and predicted phases of these elements, in the same method. Most of those were relaxed by a learned potential and then loosely by DFT, which in a few left the potential's cell as it was.", "In our tests the cohesive energies of 22 transition metals missed by 0.4 eV per atom on average, and a compound carries its elements' errors in proportion.", "The states at the Fermi level are averaged over about 0.1 eV.", "A label such as V1 counts that element's sites, in the structure's order.", "The formation energy is relative to bcc V, α-Ga and graphite."], "values": {"formation_energy_eV_per_atom": -0.572, "energy_above_hull_meV_per_atom": 15, "cohesive_energy_eV_per_atom": 5.52, "band_gap_eV": 0.0, "states_at_fermi_level_per_eV_per_atom": 0.56, "unenhanced_sommerfeld_coefficient_mJ_per_K2_per_mol_of_atoms": 1.32, "density_g_per_cm3": 6.49, "volume_Å3_per_atom": 11.75, "magnetic_order": "none", "dimensions_of_bonding": 3, "is_polar": true, "nearest_neighbours_Å": {"V–C": 2.01, "V–Ga": 2.69}, "neighbours": {"V1": "3 C at 2.01 Å, 3 Ga at 2.69 Å and 9 V (3 at 2.79 and 6 at 2.90 Å)", "V2": "3 C at 2.01 Å, 3 Ga at 2.71 Å and 9 V (3 at 2.79 and 6 at 2.90 Å)", "Ga": "6 V (3 at 2.69 and 3 at 2.71 Å) and 6 Ga at 2.90 Å", "C": "6 V at 2.01 Å [CV₆ octahedron]"}, "lowest_mixture_of_other_formulas": [{"formula": "V3GaC2", "space_group": "P6_3/mmc", "share_of_atoms": 0.75, "formation_energy_eV_per_atom": -0.602, "structure_is_from": "OQMD"}, {"formula": "VGa", "space_group": "P4/mmm", "share_of_atoms": 0.25, "formation_energy_eV_per_atom": -0.301, "structure_is_by_analogy": true}], "energy_above_that_mixture_meV_per_atom": -44}, "measured": ["Measured on V2GaC (P63/mmc): density 6.39 g/cm³ (theoretical density from lattice parameters)."], "structure": {"cell": {"a": 2.898, "c": 19.384}, "sites": [["V", "3a", 0, 0, 0], ["V", "3a", 0, 0, 0.2184], ["Ga", "3a", 0, 0, 0.4417], ["C", "3a", 0, 0, 0.6095]], "relaxed_in": "r²SCAN", "before_relaxation": {"source": "a calculated one from the Alexandria database", "space_group": "R3m", "cell": {"a": 2.923, "c": 19.5}, "sites": [["V", "3a", 0, 0, 0], ["V", "3a", 0, 0, 0.2193], ["Ga", "3a", 0, 0, 0.4423], ["C", "3a", 0, 0, 0.6099]]}}, "notes_on_the_results": {"notes": ["The crystal lies 15 meV per atom above another structure of this formula, one from the Materials Project in space group P6_3/mmc. That structure has a formation energy of −0.586 eV per atom and 11.8 Å³ per atom, and is listed with 8 atoms in its primitive cell. On its own mesh of k-points, that structure's gap is zero in r²SCAN. The Materials Project or the COD lists a sample in that space group.", "No lower state came from starting with parallel or opposed spins."]}, "run_times": {"relaxation_and_ground_state": ["The learned potential PET-OMat, first guess at the structure, which DFT may not use (4 atoms): 10 s on 4 vCPUs (AMD EPYC).", "r²SCAN single point, 11 runs: from 6 s (4 atoms, 722 k-points, light settings) to 20 s (8 atoms, 392 k-points, spin-polarised, light settings) on 4 vCPUs (AMD EPYC), summing to 2.1 min.", "r²SCAN relaxation (4 atoms, 800 k-points, 5 steps): 14 s on 4 vCPUs (AMD EPYC).", "r²SCAN relaxation (4 atoms, 5,488 k-points, 5 steps): 15 s on 16 vCPUs (AMD EPYC).", "r²SCAN single point with band energies (4 atoms, 968 k-points, bands at 525 k-points): 22 s on 4 vCPUs (AMD EPYC).", "Together these used 16 vCPU-minutes."]}}